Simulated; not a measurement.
{"material": "P2₁/c MoO₂(010) on Fm-3m VN(100)", "family": "joints between two conductors", "design": {"substrate": "VN", "film": "MoO2", "fit": 1}, "method": "One abrupt interface between two stoichiometric slabs in vacuum, at 0 K, with the film strained to the substrate. Indices are on the axes of each space group's standard setting. Each crystal was relaxed beforehand in r²SCAN+rVV10 in VASP. The learned potential PET-MAD ranked its faces and endings, and with D3 chose the arrangement, and but for magnetic metals and some other magnets set the film's thinning and inner displacements and each slab's far face, which DFT holds as they are. r²SCAN+rVV10 in our DFT code (PAW, 480 eV, dipole correction) relaxed up to 6 Å on each side of the interface, and the same atoms of each slab alone, for up to three pairs of endings. The values are those of the pair with the highest work of separation less the cost of its two cuts, which is the potential's less what the bare slabs gain in DFT.", "check_against_measurements": {"summary": "The works were compared with published values for 30 pairs. The 6 pairs of solid elements, whose values rest on estimated surface energies, were 0.27 J/m² off (root mean square), but the 24 of a metal on a carbide, nitride or boride, mostly measured as liquid drops and then raised by 28% (the median by which the solid metals' calculated surface energies exceed their liquids' measured surface tensions), were 1.3 J/m² too high on average, and their differences hardly beat predicting none (1.15 against 1.26 J/m²). The work functions of 41 faces, nearly all of elements, were 0.31 eV off, and 0.11 eV too low on average. Works between other compounds, and the distance, are unchecked. About a fifth of the library was added after this comparison: most of its magnets, ordered alloys and semimetals, every crystal of over 24 atoms, and those with Pr, Nd or a noble gas.", "properties": {"work of separation": {"bar": "missed, with an error in a change of 1.18 J/m², against a bar of 0.45 and 1.44 for predicting no change", "least_change_taken_as_resolved": "1.45 J/m²"}, "contact potential": {"bar": "missed, with an error in a change of 0.41 eV, against a bar of 0.30 and 0.82 for predicting no change", "least_change_taken_as_resolved": "0.45 eV"}}}, "warnings": ["VN is taken to have no magnetic order, and so has no spin here, whether or not r²SCAN would give it a moment.", "MoO₂ is taken to have no magnetic order, and so has no spin here, whether or not r²SCAN would give it a moment.", "Nothing tests how far the two crystals would react in time, or whether this interface could be grown. Other faces, endings or oxygen contents can give very different values."], "substrate": {"formula": "VN", "space_group": "Fm-3m", "lattice_lengths_A": [4.099, 4.099, 4.099], "face": "(100)", "cells_in_the_ending": 1, "outer_planes_before_relaxing": "VN, VN at 2.0 Å", "on_the_relaxed_bare_face": "each element's outermost atom lies at a depth of 0.0 Å for N and 0.3 Å for V", "bare_work_function_eV": 3.72}, "film": {"formula": "MoO2", "space_group": "P2_1/c", "lattice_lengths_A": [5.534, 4.865, 5.636], "face": "(010)", "cells_in_the_ending": 1, "outer_planes_before_relaxing": "O₂, Mo₂ at 1.1 Å, O₂ at 2.1 Å, O₂ at 2.5 Å", "on_the_relaxed_bare_face": "each element's outermost atom lies at a depth of 0.0 Å for O and 1.3 Å for Mo", "note": "The lattice lengths are the unstrained crystal's, and the bare levels the strained film's.", "bare_work_function_eV": 6.07}, "fit": "3 cells of MoO₂(010) on 10 of VN(100), with [001] along [011], in 84.0 Å² and 210 atoms; the film is strained by +2.9% and +0.9% in the plane and −2.7% along its normal", "values": {"work_of_separation_J_per_m2": 1.13, "shortest_distance_across_A": 1.86, "contact_potential_eV": 2.35}, "standard_errors": {}, "definitions": {"work_of_separation_J_per_m2": "The energy to part the interface into two relaxed slabs, with the film still strained.", "shortest_distance_across_A": "The shortest distance between an atom of the substrate and one of the film.", "contact_potential_eV": "The film's work function less the substrate's, on the bare faces that join."}, "search": ["the learned potential PET-MAD, with D3's dispersion, relaxed 32 placings, and has a work of separation of 0.93 J/m² for this one", "VN ends, before relaxing and in one cell of its face, in VN, VN at 2.0 Å", "MoO₂ ends, before relaxing and in one cell of its face, in O₂, Mo₂ at 1.1 Å, O₂ at 2.1 Å, O₂ at 2.5 Å"], "other_endings": [], "bonding": "shortest distance across 1.86 Å (O–V, the film's atom first); contacts within 1.17 times their covalent radii and 0.7 Å of both atoms' shortest: O–V 7.1 per nm² at 1.86–1.97 Å, Mo–V 1.2 per nm² at 3.41 Å", "structure": {"cell_A": [[-5.797, 0.0, 0.0], [-2.899, -14.494, 0.0], [0.0, 0.0, 38.4]], "symbols": "V N V N V N V N V N V N V N V N V N V N V N V N V N V N V N V N V N V N V N V N V N V N V N V N V N V N V N V N V N V N V N V N V N V N V N V N V N V N V N V N V N V N V N V N V N V N V N V N V N V N V N V N V N V N V N V N V N V N V N V N O O Mo Mo O O O O Mo Mo O O O O Mo Mo O O O O Mo Mo O O O O Mo Mo O O O O Mo Mo O O O O Mo Mo O O O O Mo Mo O O O O Mo Mo O O O O Mo Mo O O O O Mo Mo O O O O Mo Mo O O O O Mo Mo O O O O Mo Mo O O O O Mo Mo O O", "substrate_atoms": 120, "positions_from_the_learned_potential_A": [[-4.35, -10.14, 7.33], [-5.79, -8.69, 7.08], [-5.8, -11.6, 9.13], [-4.34, -10.15, 9.24], [-4.35, -10.15, 11.28], [-5.8, -11.6, 11.28], [-5.79, -11.42, 13.25], [-4.25, -10.12, 13.27], [-4.49, -10.08, 15.26], [-5.8, -11.61, 15.28], [-5.81, -11.48, 17.14], [-4.31, -10.17, 17.24], [-4.35, -7.25, 7.33], [-5.79, -5.79, 7.08], [-5.8, -8.7, 9.13], [-4.34, -7.25, 9.24], [-4.35, -7.25, 11.28], [-5.8, -8.7, 11.28], [-5.79, -8.8, 13.35], [-4.41, -7.22, 13.36], [-4.37, -7.1, 15.54], [-5.73, -8.63, 15.43], [-5.66, -8.86, 17.87], [-4.27, -7.29, 17.51], [-4.35, -4.35, 7.33], [-5.79, -2.9, 7.08], [-5.8, -5.8, 9.13], [-4.34, -4.35, 9.24], [-4.35, -4.35, 11.28], [-5.8, -5.8, 11.28], [-5.79, -5.66, 13.24], [-4.27, -4.36, 13.35], [-4.35, -4.5, 15.49], [-5.85, -5.76, 15.4], [-5.83, -6.1, 17.54], [-4.42, -4.27, 17.47], [-4.35, -1.45, 7.33], [-8.69, -14.49, 7.08], [-5.8, -2.9, 9.13], [-4.34, -1.45, 9.24], [-4.35, -1.45, 11.28], [-5.8, -2.9, 11.28], [-5.77, -3.06, 13.2], [-4.43, -1.44, 13.26], [-4.18, -1.45, 15.26], [-5.79, -2.92, 15.31], [-5.89, -2.95, 17.19], [-4.34, -1.38, 17.21], [-7.25, -10.14, 7.33], [-2.89, -8.69, 7.08], [-2.9, -11.6, 9.13], [-7.24, -10.15, 9.24], [-7.25, -10.15, 11.28], [-2.9, -11.6, 11.28], [-2.86, -11.71, 13.32], [-7.31, -10.11, 13.31], [-7.16, -10.04, 15.38], [-2.88, -11.48, 15.34], [-2.93, -11.71, 17.41], [-7.2, -10.13, 17.47], [-7.25, -7.25, 7.33], [-2.89, -5.79, 7.08], [-2.9, -8.7, 9.13], [-7.24, -7.25, 9.24], [-1.45, -7.25, 11.28], [-2.9, -8.7, 11.28], [-2.91, -8.51, 13.21], [-7.17, -7.24, 13.33], [-7.12, -7.3, 15.44], [-2.9, -8.64, 15.32], [-2.78, -8.67, 17.22], [-7.24, -7.32, 17.42], [-1.45, -4.35, 7.33], [-2.89, -2.9, 7.08], [-2.9, -5.8, 9.13], [-1.45, -4.35, 9.24], [-1.45, -4.35, 11.28], [-2.9, -5.8, 11.28], [-2.89, -5.92, 13.24], [-1.51, -4.34, 13.34], [-1.57, -4.29, 15.47], [-2.86, -5.83, 15.38], [-2.94, -5.51, 17.43], [-1.43, -4.29, 17.45], [-1.45, -1.45, 7.33], [-5.79, -14.49, 7.08], [-2.9, -2.9, 9.13], [-1.45, -1.45, 9.24], [-1.45, -1.45, 11.28], [-2.9, -2.9, 11.28], [-2.9, -2.76, 13.3], [-1.36, -1.46, 13.31], [-1.52, -1.53, 15.38], [-2.96, -2.95, 15.35], [-2.89, -2.68, 17.42], [-1.39, -1.39, 17.41], [-4.35, -13.04, 7.33], [-5.79, -11.59, 7.08], [-2.9, -0.0, 9.13], [-4.34, -13.05, 9.24], [-4.35, -13.04, 11.28], [-2.9, 0.0, 11.28], [-2.88, -0.14, 13.25], [-4.41, -13.01, 13.29], [-4.15, -13.02, 15.33], [-5.76, -14.43, 15.28], [-2.85, -0.0, 17.13], [-4.36, -13.05, 17.34], [-7.25, -13.04, 7.33], [-2.89, -11.59, 7.08], [-5.8, -0.0, 9.13], [-7.24, -13.05, 9.24], [-7.25, -13.04, 11.28], [0.0, 0.0, 11.28], [-2.91, -14.34, 13.3], [-7.16, -13.04, 13.29], [-7.39, -13.01, 15.33], [-5.78, -0.07, 15.31], [-8.55, -14.38, 17.33], [-7.15, -12.99, 17.37], [-4.18, -2.69, 31.32], [-0.25, -0.45, 31.02], [-1.88, -6.32, 29.98], [-3.55, -13.45, 29.88], [-1.81, -4.44, 29.09], [-3.11, -2.06, 29.01], [-6.04, -2.07, 28.74], [-4.79, -14.15, 28.66], [-6.44, -3.67, 27.62], [-1.8, -1.47, 27.57], [-6.37, -5.51, 26.66], [-2.23, -3.1, 26.55], [-5.11, -3.09, 26.34], [-0.57, -0.66, 26.26], [-1.8, -6.3, 25.29], [-3.57, -13.35, 25.21], [-1.9, -4.49, 24.28], [-3.16, -2.06, 24.15], [-6.05, -2.04, 23.99], [-4.78, -14.15, 23.84], [-6.48, -3.68, 22.99], [-1.81, -1.47, 22.85], [-6.38, -5.46, 21.98], [-2.2, -3.12, 21.76], [-5.13, -3.1, 21.58], [-0.59, -0.71, 21.45], [-1.76, -6.21, 20.72], [-3.49, -13.33, 20.54], [-2.79, -5.25, 19.4], [-3.29, -2.37, 19.29], [-7.07, -7.52, 31.32], [-3.15, -5.28, 31.02], [-4.78, -11.15, 29.98], [-3.55, -3.79, 29.88], [-4.71, -9.27, 29.09], [-6.01, -6.89, 29.01], [-3.14, -6.9, 28.74], [-4.79, -4.49, 28.66], [-3.55, -8.5, 27.62], [-4.7, -6.3, 27.57], [-3.47, -10.34, 26.66], [-5.13, -7.93, 26.55], [-2.21, -7.93, 26.34], [-3.47, -5.49, 26.26], [-4.69, -11.13, 25.29], [-3.57, -3.69, 25.21], [-4.78, -9.32, 24.26], [-6.06, -6.9, 24.18], [-3.13, -6.94, 24.0], [-4.82, -4.49, 23.92], [-3.56, -8.54, 22.94], [-4.7, -6.33, 22.93], [-3.44, -10.33, 21.87], [-5.07, -7.89, 21.76], [-2.28, -7.9, 21.45], [-3.5, -5.48, 21.7], [-4.64, -11.07, 20.59], [-3.56, -3.77, 20.63], [-4.91, -9.38, 19.5], [-6.05, -6.46, 19.5], [-4.18, -12.35, 31.32], [-6.05, -10.11, 31.02], [-4.78, -1.48, 29.98], [-6.45, -8.62, 29.88], [-7.6, -14.11, 29.09], [-3.11, -11.72, 29.01], [-6.04, -11.73, 28.74], [-1.9, -9.32, 28.66], [-6.44, -13.33, 27.62], [-7.6, -11.13, 27.57], [-3.47, -0.67, 26.66], [-8.03, -12.76, 26.55], [-5.11, -12.76, 26.34], [-6.37, -10.33, 26.26], [-4.69, -1.47, 25.29], [-6.46, -8.52, 25.21], [-7.67, -14.15, 24.26], [-3.12, -11.72, 24.16], [-6.01, -11.72, 23.93], [-7.66, -9.31, 23.82], [-6.45, -13.36, 22.92], [-7.58, -11.14, 22.84], [-3.46, -0.68, 21.8], [-7.99, -12.77, 21.75], [-5.14, -12.77, 21.47], [-6.42, -10.34, 21.29], [-4.68, -1.48, 20.57], [-6.38, -8.39, 20.44], [-5.37, -0.05, 19.29], [-3.23, -11.73, 19.31]], "relaxed_positions_A": [[-4.35, -10.14, 7.33], [-5.79, -8.69, 7.08], [-5.8, -11.6, 9.13], [-4.34, -10.15, 9.24], [-4.35, -10.15, 11.28], [-5.8, -11.6, 11.28], [-5.79, -11.48, 13.28], [-4.28, -10.12, 13.26], [-4.47, -10.12, 15.25], [-5.78, -11.66, 15.33], [-5.72, -11.69, 17.24], [-4.32, -10.19, 17.25], [-4.35, -7.25, 7.33], [-5.79, -5.79, 7.08], [-5.8, -8.7, 9.13], [-4.34, -7.25, 9.24], [-4.35, -7.25, 11.28], [-5.8, -8.7, 11.28], [-5.82, -8.79, 13.37], [-4.48, -7.23, 13.36], [-4.34, -7.15, 15.44], [-5.76, -8.7, 15.47], [-5.83, -8.93, 17.85], [-4.37, -7.31, 17.48], [-4.35, -4.35, 7.33], [-5.79, -2.9, 7.08], [-5.8, -5.8, 9.13], [-4.34, -4.35, 9.24], [-4.35, -4.35, 11.28], [-5.8, -5.8, 11.28], [-5.83, -5.62, 13.24], [-4.26, -4.36, 13.35], [-4.37, -4.48, 15.45], [-5.85, -5.77, 15.41], [-5.84, -6.16, 17.56], [-4.44, -4.28, 17.48], [-4.35, -1.45, 7.33], [-8.69, -14.49, 7.08], [-5.8, -2.9, 9.13], [-4.34, -1.45, 9.24], [-4.35, -1.45, 11.28], [-5.8, -2.9, 11.28], [-5.8, -3.12, 13.2], [-4.4, -1.48, 13.25], [-4.28, -1.4, 15.26], [-5.83, -2.93, 15.31], [-5.89, -2.97, 17.19], [-4.4, -1.4, 17.23], [-7.25, -10.14, 7.33], [-2.89, -8.69, 7.08], [-2.9, -11.6, 9.13], [-7.24, -10.15, 9.24], [-7.25, -10.15, 11.28], [-2.9, -11.6, 11.28], [-2.83, -11.67, 13.27], [-7.31, -10.11, 13.29], [-7.16, -10.16, 15.31], [-2.89, -11.52, 15.35], [-2.91, -11.66, 17.42], [-7.21, -10.17, 17.41], [-7.25, -7.25, 7.33], [-2.89, -5.79, 7.08], [-2.9, -8.7, 9.13], [-7.24, -7.25, 9.24], [-1.45, -7.25, 11.28], [-2.9, -8.7, 11.28], [-2.93, -8.47, 13.21], [-7.17, -7.23, 13.34], [-7.09, -7.33, 15.43], [-2.88, -8.7, 15.31], [-2.96, -8.6, 17.2], [-7.31, -7.34, 17.44], [-1.45, -4.35, 7.33], [-2.89, -2.9, 7.08], [-2.9, -5.8, 9.13], [-1.45, -4.35, 9.24], [-1.45, -4.35, 11.28], [-2.9, -5.8, 11.28], [-2.93, -5.98, 13.23], [-1.56, -4.36, 13.33], [-1.62, -4.33, 15.41], [-2.87, -5.86, 15.36], [-2.95, -5.48, 17.38], [-1.46, -4.28, 17.42], [-1.45, -1.45, 7.33], [-5.79, -14.49, 7.08], [-2.9, -2.9, 9.13], [-1.45, -1.45, 9.24], [-1.45, -1.45, 11.28], [-2.9, -2.9, 11.28], [-2.88, -2.8, 13.41], [-1.36, -1.46, 13.27], [-1.56, -1.5, 15.27], [-2.99, -2.92, 15.44], [-2.91, -2.66, 17.48], [-1.41, -1.43, 17.34], [-4.35, -13.04, 7.33], [-5.79, -11.59, 7.08], [-2.9, -0.0, 9.13], [-4.34, -13.05, 9.24], [-4.35, -13.04, 11.28], [-2.9, 0.0, 11.28], [-2.86, -0.11, 13.3], [-4.35, -13.03, 13.33], [-4.21, -13.02, 15.46], [-5.77, -14.42, 15.31], [-2.88, -0.02, 17.19], [-4.35, -13.11, 17.56], [-7.25, -13.04, 7.33], [-2.89, -11.59, 7.08], [-5.8, -0.0, 9.13], [-7.24, -13.05, 9.24], [-7.25, -13.04, 11.28], [0.0, 0.0, 11.28], [-2.85, -14.38, 13.24], [-7.16, -13.05, 13.33], [-7.36, -13.03, 15.43], [-5.81, -0.04, 15.32], [-8.56, -14.31, 17.34], [-7.13, -13.0, 17.49], [-4.35, -2.7, 31.24], [-0.43, -0.46, 30.94], [-2.06, -6.32, 29.9], [-3.73, -13.46, 29.8], [-1.99, -4.45, 29.01], [-3.29, -2.06, 28.93], [-6.22, -2.08, 28.66], [-4.97, -14.15, 28.58], [-6.62, -3.68, 27.54], [-1.98, -1.48, 27.48], [-6.55, -5.51, 26.58], [-2.41, -3.1, 26.47], [-5.29, -3.1, 26.26], [-0.75, -0.67, 26.18], [-1.97, -6.31, 25.21], [-3.74, -13.36, 25.13], [-2.08, -4.5, 24.21], [-3.32, -2.06, 24.08], [-6.22, -2.05, 23.89], [-4.95, -14.15, 23.74], [-6.67, -3.68, 22.9], [-1.98, -1.49, 22.75], [-6.55, -5.48, 21.91], [-2.42, -3.16, 21.71], [-5.33, -3.1, 21.52], [-0.79, -0.74, 21.33], [-1.93, -6.24, 20.66], [-3.69, -13.27, 20.4], [-2.84, -5.24, 19.33], [-3.26, -2.29, 19.29], [-7.25, -7.53, 31.24], [-3.33, -5.29, 30.94], [-4.95, -11.15, 29.9], [-3.73, -3.79, 29.8], [-4.88, -9.28, 29.01], [-6.18, -6.89, 28.93], [-3.32, -6.91, 28.66], [-4.97, -4.49, 28.58], [-3.72, -8.51, 27.54], [-4.88, -6.31, 27.48], [-3.65, -10.34, 26.58], [-5.31, -7.93, 26.47], [-2.39, -7.93, 26.26], [-3.65, -5.5, 26.18], [-4.87, -11.14, 25.21], [-3.74, -3.7, 25.13], [-4.96, -9.33, 24.2], [-6.21, -6.89, 24.12], [-3.29, -6.94, 23.9], [-4.99, -4.49, 23.82], [-3.75, -8.55, 22.85], [-4.87, -6.35, 22.84], [-3.66, -10.36, 21.8], [-5.3, -7.94, 21.75], [-2.49, -7.92, 21.36], [-3.7, -5.52, 21.56], [-4.81, -11.09, 20.47], [-3.77, -3.77, 20.51], [-5.01, -9.26, 19.48], [-6.1, -6.44, 19.48], [-4.35, -12.36, 31.24], [-6.23, -10.12, 30.94], [-4.95, -1.49, 29.9], [-6.63, -8.62, 29.8], [-7.78, -14.11, 29.01], [-3.29, -11.72, 28.93], [-6.22, -11.74, 28.66], [-2.07, -9.32, 28.58], [-6.62, -13.34, 27.54], [-7.78, -11.14, 27.48], [-3.65, -0.68, 26.58], [-8.21, -12.76, 26.47], [-5.29, -12.76, 26.26], [-6.55, -10.33, 26.18], [-4.87, -1.48, 25.21], [-6.64, -8.53, 25.13], [-7.84, -14.15, 24.18], [-3.29, -11.72, 24.09], [-6.19, -11.72, 23.83], [-7.82, -9.32, 23.72], [-6.64, -13.35, 22.82], [-7.76, -11.14, 22.73], [-3.64, -0.71, 21.72], [-8.22, -12.8, 21.69], [-5.34, -12.76, 21.37], [-6.63, -10.36, 21.19], [-4.85, -1.49, 20.52], [-6.59, -8.39, 20.36], [-5.4, -0.04, 19.28], [-3.2, -11.6, 19.35]], "largest_force_eV_per_A": 0.084}, "run_times": ["structure search with the learned potential PET-MAD and D3 (210 atoms): 617 s on 16 vCPUs (AMD EPYC).", "r²SCAN+rVV10 relaxation of a slab in our DFT code, 4 runs (90 to 210 atoms): 228 to 2,254 s each on 16 vCPUs (AMD EPYC, Intel Xeon).", "r²SCAN+rVV10 single point of a slab in our DFT code, 3 runs (90 to 210 atoms): 91 to 406 s each on 16 vCPUs (AMD EPYC, Intel Xeon)."]}